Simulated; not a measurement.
{"formula": "Mg8Rh2In", "space_group": "C2/m", "property": "orbital make-up of the electronic states", "method": {"name": "r²SCAN, with Löwdin's projections of the states", "program": "our DFT code", "known_error": "In our tests on 61 crystals, our DFT code and VASP agreed within 0.05 eV on a centre and 1 point on a share nine times in ten, but another choice of orbitals often changes a share by 10 to 60% of itself, and typically moves a centre by 0.1 eV, or by 0.3 for an early metal's d and 0.7 for a metal's p."}, "notes": ["Our DFT code projects the states on free atoms' orbitals, made orthogonal by Löwdin's method, and our own script averages over energy, so counts and shares are approximate.", "A shell's centre is the mean energy of the middle 80% of its filled states, over all its element's atoms, and its marks are the means around their 10% and 90% points. Its count includes its share of the bonds, so a formally empty shell has one too.", "Energies are from the Fermi level, and states are counted down to −12 eV, or −17 for In 5s and In 5p. A shell may have gaps between its marks, so its centre is a mean and needn't be a level. Weight in a distant band can pull a mark far out, and the centre too.", "Densities of states are of both spins, and are converged to about 5%, except beside narrow peaks and in dips. Those at the Fermi level are averaged over about 0.1 eV, so beside a steep edge they take in its tail.", "These states are calculated without spin–orbit coupling, which would split In 5p."], "caution": "Some of these results are doubtful; see the notes after them.", "values": {"filled_shells": {"Rh 4d": {"electrons_per_atom": 9.1, "centre_eV": -2.09, "lower_mark_eV": -2.9, "upper_mark_eV": -1.2}, "In 5s": {"electrons_per_atom": 1.7, "centre_eV": -5.55, "lower_mark_eV": -7.4, "upper_mark_eV": -2.1}, "In 5p": {"electrons_per_atom": 3.7, "centre_eV": -2.18, "lower_mark_eV": -4.7, "upper_mark_eV": -0.4}}, "states_at_the_fermi_level_per_eV_per_atom": 0.3, "mean_states_per_eV_per_atom_in_ranges_from_the_fermi_level": {"−1.5 to 0 eV": 0.45, "−0.3 to 0 eV": 0.34, "0 to 0.3 eV": 0.31, "0 to 1.5 eV": 0.33}, "shares_at_the_fermi_level_percent": {"In 5p": 21, "Rh 4d": 16, "In 5s": 1, "the rest": 62}, "states_at_the_fermi_level_per_eV_per_atom_of_its_element": {"Rh 4d": 0.26, "In 5s": 0.04, "In 5p": 0.69}}, "structure": {"cell": {"a": 8.14, "b": 11.735, "c": 4.85, "beta": 101.23}, "sites": [["Mg", "4g", 0, 0.256, 0], ["Mg", "4i", 0.3712, 0, 0.1768], ["Mg", "8j", 0.1876, 0.1367, 0.5681], ["Rh", "4h", 0, 0.3296, 0.5], ["In", "2a", 0, 0, 0]], "relaxed_in": "r²SCAN", "starting_structure": "a calculated one from the Alexandria database"}, "ground_state": {"method": "r²SCAN", "program": "our DFT code", "energy_above_hull_meV_per_atom": 89, "magnetic_order": "none"}, "notes_on_the_results": {"notes": ["Within 1.5 eV of the Fermi level the density of states, per eV and atom and averaged over about 0.1 eV, is highest (0.55) at −1.25 eV. Within 1.5 eV of the Fermi level it is lowest (0.27) at +1.00 eV.", "The rest of the states lies in shells that aren't named, such as most elements' outer s, or in no orbital, as between the atoms. At the Fermi level it is so large that the named shells are a poor description. Most metals' empty p shells aren't projected on, so their neighbours' counts and shares take in part of that weight."]}, "run_times": {"this_property": ["Our DFT code, r²SCAN single point with density of states (11 atoms, 288 k-points, 1,400-point k-mesh for the density of states): 39 s on 16 vCPUs (AMD EPYC)."]}}